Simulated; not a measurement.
{"formula": "Ba3P3O10Cl", "space_group": "Pca2_1", "property": "relaxed structure and ground state", "method": {"name": "vdW-DF2", "program": "VASP 6.6.1", "in_general": "The crystal is relaxed with density functional theory in VASP, a plane-wave PAW code, using vdW-DF2, a nonlocal van der Waals functional, with spin. DFT starts from a learned potential's guess (PET-MAD or PET-OMat) where that lies near the starting structure, and from the starting structure too where the guess goes far. A few collinear magnetic orders are tried wherever a moment survives, and the relaxation keeps the starting symmetry unless such an order lowers it. All this is at 0 K, for perfectly ordered crystals, without zero-point energy, spin–orbit coupling or a Hubbard U. VASP gives the energies, forces and stresses, and our own optimiser moves the atoms and the cell, with the stress corrected for the finite cutoff."}, "values": {"volume_Å3_per_atom": 17.73, "density_g_per_cm3": 3.86, "formation_energy_eV_per_atom": -2.848, "band_gap_eV": 4.85, "least_direct_gap_eV": 4.85, "magnetic_order": "none"}, "structure": {"cell": {"a": 14.56, "b": 5.725, "c": 14.461}, "sites": [["Ba", "4a", 0.0581, 0.0097, 0], ["Ba", "4a", 0.1833, 0.5002, 0.4252], ["Ba", "4a", 0.2013, 1.0004, 0.7124], ["P", "4a", 0.0321, 0.5011, 0.6533], ["P", "4a", 0.0817, 0.5129, 0.8595], ["P", "4a", 0.1786, 0.4902, 0.1308], ["O", "4a", 0.0077, 0.5179, 0.9349], ["O", "4a", 0.021, 0.5394, 0.7632], ["O", "4a", 0.0476, 0.2441, 0.6314], ["O", "4a", 0.068, 0.4059, 0.1219], ["O", "4a", 0.099, 0.6759, 0.6112], ["O", "4a", 0.1354, 0.2809, 0.8563], ["O", "4a", 0.1458, 0.7282, 0.8636], ["O", "4a", 0.1855, 0.7353, 0.0875], ["O", "4a", 0.2076, 0.4806, 0.2322], ["O", "4a", 0.2225, 0.2943, 0.0715], ["Cl", "4a", 0.1222, 0.9966, 0.362]], "relaxed_in": "vdW-DF2", "starting_structure": "a measured one from the Crystallography Open Database", "before_relaxation": {"space_group": "Pca2_1", "cell": {"a": 14.277, "b": 5.597, "c": 14.159}, "sites": [["Ba", "4a", 0.0577, 0.0127, 0], ["Ba", "4a", 0.1829, 0.4991, 0.4269], ["Ba", "4a", 0.2027, 0.9973, 0.7132], ["P", "4a", 0.0349, 0.5034, 0.6515], ["P", "4a", 0.0852, 0.5137, 0.8594], ["P", "4a", 0.1774, 0.4913, 0.1316], ["O", "4a", 0.0082, 0.5182, 0.9326], ["O", "4a", 0.0298, 0.5447, 0.7604], ["O", "4a", 0.0508, 0.2467, 0.6299], ["O", "4a", 0.0676, 0.4099, 0.1254], ["O", "4a", 0.098, 0.6797, 0.605], ["O", "4a", 0.1385, 0.2804, 0.8571], ["O", "4a", 0.1481, 0.7301, 0.8671], ["O", "4a", 0.1841, 0.7352, 0.0879], ["O", "4a", 0.208, 0.4827, 0.2329], ["O", "4a", 0.2205, 0.2921, 0.0728], ["Cl", "4a", 0.1205, 0.9963, 0.3612]]}}, "measured": ["Measured at an unlisted temperature: a = 14.277 Å, b = 5.597 Å and c = 14.159 Å (Yu et al., Journal of the American Chemical Society, 2013; COD 4120694). The relaxed volume is 6.5% larger. In the measured cell, the relaxed fractional coordinates put every atom within 0.14 Å of its measured place."], "notes_on_the_results": {"notes": ["Relaxed Ba₃P₃O₁₀Cl: space group Pca2_1, 68 atoms in the primitive cell, 17.73 Å³ per atom, 3.86 g/cm³", "Neighbours: Ba1 has 9 O at 2.74 to 3.33 Å and 1 Cl at 3.30 Å [1 more O at 3.88 Å]. Ba2 has 7 O at 2.78 to 3.31 Å and 2 Cl at 3.11 and 3.15 Å [2 more O at 3.79 to 3.87 Å]. Ba3 has 8 O at 2.80 to 3.27 Å and 1 Cl at 3.36 Å [1 more O at 3.79 Å]. P1, P2 and P3 have 4 O at 1.52 to 1.69 Å. O1, O5, O6, O9 and O10 have 1 P at 1.52 to 1.55 Å and 3 Ba at 2.78 to 3.33 Å. O2 has 2 P at 1.61 and 1.66 Å (140° apart). O3 has 1 P at 1.52 Å and 2 Ba at 2.85 and 2.89 Å. O4 has 2 P at 1.62 and 1.69 Å (138° apart) and 1 Ba at 2.88 Å. O7 has 1 P at 1.55 Å and 3 Ba (1 at 2.80, 1 at 2.85 and 1 at 2.95 Å). O8 has 1 P at 1.54 Å and 3 Ba (1 at 2.74, 1 at 2.88 and 1 at 3.31 Å). Cl has 4 Ba at 3.11 to 3.36 Å. The shortest Ba–P distance is 3.51 Å.", "Formation energy: −2.848 eV per atom, from bcc Ba (space group Im-3m), black P (space group Cmce; measured enthalpies usually start from red P or else from white P, which lies higher), O₂ molecules and Cl₂ molecules.", "Magnetism: no moments survive from a start with parallel spins.", "Band gap (vdW-DF2): 4.85 eV, direct, at Γ."]}, "run_times": {"this_calculation": ["The learned potential PET-MAD, first guess at the structure, which DFT may not use (68 atoms): 23 s on 4 vCPUs (Intel Xeon).", "VASP, vdW-DF2 single point, 2 runs (68 atoms): 12 min (20 k-points) and 12 min (4 k-points, spin-polarised, light settings) on 32 vCPUs (AMD EPYC).", "The learned potential PET-OMat, finite-difference Hessian to precondition DFT's relaxation (68 atoms): 33 s on 4 vCPUs (AMD EPYC).", "VASP, vdW-DF2 relaxation (68 atoms, 4 k-points, 5 steps): 29 min on 32 vCPUs (AMD EPYC).", "VASP, vdW-DF2 single point with band energies (68 atoms, 8 k-points, bands at 28 k-points): 31 min on 32 vCPUs (AMD EPYC).", "Together these used 45 vCPU-hours."]}}